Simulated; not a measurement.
{"layers_of": "PhEt", "formula": "C8H10", "series": "Only the coverage changes.", "abbreviations": {"PhEt": "ethylbenzene, C8H10"}, "face": "Ru(0001)", "about": "Part of a network of reactions for the thermal atomic layer deposition of Ru on itself. The slab was cut from the crystal at rev-vdW-DF2's lattice (a = 2.711, c = 4.276 Å), and is 6.4 Å thick, with its lowest 50% of atoms held. In rev-vdW-DF2's tests of this slab with Cl, CO and an adatom, a finer k-mesh than the energies' moved an energy of adsorption by up to 0.01 eV (0.5%), a wider cell (where the site was the same) by 0.01 eV (0.6%), and more held layers by 0.07 eV (3.3%), where the percentages are of those energies' mean size.", "method": "Plane-wave PAW DFT in our DFT code. rev-vdW-DF2 made the structures and vibrations, from starts that learned potentials proposed, and r²SCAN+rVV10, optB88-vdW and RPBE are single points on those structures. optB88-vdW is close kin to rev-vdW-DF2, so their agreement shows little. RPBE has no dispersion, so it binds large fragments too weakly, to the slab and to each other. A star marks what is adsorbed. Energies are electronic, with no zero-point energy unless they say so. PET-MAD ran with D3 dispersion. The slab is Ru64, with its lowest 32 atoms held, in a cell of 1.02 nm² by 27.5 Å, with a dipole correction. Its k-mesh is 2×2 shifted for structures and 3×3 shifted for energies, which are extrapolated from a Gaussian smearing of 0.2 eV. Each energy had a search for lower electronic states. rev-vdW-DF2's also tested for a magnet, and the other methods have spin only where it found one. Each layer is the lowest that was found with every copy whole and touching the slab, and with no atom of the slab over about 1.8 Å from its site. It has to repeat with the cell, so an order that doesn't fit is missed. Copies may not come within bonding distance, of about 1.25 single bonds, except by metal, Si or B atoms, or as bare P. Nothing here tests a layer against breaking up, or against a compound of the film. The cell holds only a few copies, and some counts can't pack evenly in it. So where the binding jumps, and by how much, depends on the cell as well as on the ligand. ", "known_errors": ["Against 9 binding energies of H, O and small molecules on Ru, Rh and Ir, derived from measurements, the mean absolute error was 0.33 eV (29% of the mean size) in rev-vdW-DF2, 0.49 (43%) in r²SCAN+rVV10, 0.33 (29%) in optB88-vdW and 0.29 (25%) in RPBE. In rev-vdW-DF2, all of them were too strong. RPBE's error is mostly that of NH₃ and two alkanes, which it binds too weakly or not at all. In rev-vdW-DF2, 7 differences between them of over 0.2 eV (0.61 on average) were 25% off, and 100% had the right sign. So rev-vdW-DF2 missed our pass mark (0.2 eV and 25%, with differences under 50% off and 85% right in sign). Trends between faces are barely tested. No measured case had a halogen, a precursor or a large ligand, or was on Mo or a compound.", "Against the 7 densest layers seen in vacuum on Ru and Rh, the mean absolute error was 0.10 of a layer (17% of the mean size) in rev-vdW-DF2, 0.14 (23%) in r²SCAN+rVV10, 0.10 (17%) in optB88-vdW and 0.08 (14%) in RPBE. Ours end where one more molecule binds by under 30 kT, partly at assumed temperatures, and Cl's and Br's were 56% and 31% too dense in rev-vdW-DF2, though slow sticking may limit the measured ones. Against 2 measured falls of binding with coverage on Ru, the mean absolute error was 0.18 eV (41% of the mean size) in rev-vdW-DF2, 0.15 (34%) in r²SCAN+rVV10, 0.18 (40%) in optB88-vdW and 0.07 (16%) in RPBE. So rev-vdW-DF2 met our pass mark (20% in the layers, and 0.2 eV and 50% in the falls). No measured case was of a large ligand, or on Mo or a compound.", "For 42 random fragments and faces, a search twice as long from another seed differed by 0.010 eV a copy on average over 216 counts (4% of their mean change with coverage), and 0.24 at worst, where no atom of the slab had moved by over 0.8 Å. Where one had, it was 0.037 eV a copy on average over 69 counts (11% of their mean change with coverage), and 0.23 at worst.", "In 54 random cases with no spin in the narrower cells, VASP's r²SCAN+rVV10 gave the changes in a copy's mean energy with coverage within 0.011 eV of this program's on average (2.4% of their mean size), and 0.05 eV at worst."], "search": "At each count the learned potential PET-MAD began 64 to 96 relaxations, of ordered and random arrangements and of changes to the lowest. Another learned potential also ranked the lowest, with short anneals. DFT relaxed up to 5 of each count, and a lower one may exist.", "reaction": "PhEt(g) → PhEt*", "how_to_read": "A further copy's energy is the mean for those added since the row before. Structures have z from the clean slab's highest atom, and leave out H. Distances between copies leave out H.", "clean_face_in_rev-vdW-DF2": {"sides_Å": [[10.84, 0.0], [-5.42, 9.39]], "repeats_of_its_smallest_cell": 16, "work_function_eV": 5.3, "highest_atoms_Å": "Ru 0.01 1.56 -2.06; Ru -1.35 3.91 -2.06; Ru -2.70 6.26 -2.06; Ru -4.06 8.60 -2.06; Ru 2.72 1.56 -2.06; Ru 1.36 3.91 -2.06; Ru 0.01 6.26 -2.06; Ru -1.35 8.60 -2.06; Ru 5.43 1.56 -2.06; Ru 4.07 3.91 -2.06; Ru 2.72 6.26 -2.06; Ru 1.36 8.60 -2.06; Ru 8.14 1.56 -2.06; Ru 6.78 3.91 -2.06; Ru 5.43 6.26 -2.06; Ru 4.07 8.60 -2.06; Ru 1.36 0.78 0.00; Ru 0.00 3.13 0.00; Ru -1.35 5.48 0.00; Ru -2.71 7.82 0.00; Ru 4.07 0.78 0.00; Ru 2.71 3.13 0.00; Ru 1.36 5.48 0.00; Ru 0.00 7.82 0.00; Ru 6.78 0.78 0.00; Ru 5.42 3.13 0.00; Ru 4.07 5.48 0.00; Ru 2.71 7.82 0.00; Ru 9.49 0.78 0.00; Ru 8.13 3.13 0.00; Ru 6.78 5.48 0.00; Ru 5.42 7.82 0.00"}, "layers": [{"copies": 1, "per_nm²": 1.0, "each_further_copy_eV": {"rev-vdW-DF2": -2.62, "r²SCAN+rVV10": -3.04, "optB88-vdW": -2.38, "RPBE": -0.52, "range": "2.52 eV, 118% of their mean size (0.66 eV without RPBE)", "signs": "agree"}, "in_rev-vdW-DF2": {"copies_by_their_bonds": {"C to 1 Ru (×5)": 1}, "bonds_to_the_slab_Å": {"C–Ru": "2.14 to 2.50"}, "mean_bader_charge_e": -0.36, "work_function_eV": 4.12, "largest_move_of_a_slab_atom_Å": 0.08, "structure_Å": "C 1.70 2.55 4.46; C 1.56 2.46 2.93; C 2.70 3.13 2.21; C 3.97 2.45 2.09; C 5.24 3.16 2.16; C 5.21 4.60 2.14; C 3.97 5.32 2.17; C 2.73 4.57 2.10"}}, {"copies": 2, "per_nm²": 2.0, "each_further_copy_eV": {"rev-vdW-DF2": -1.73, "r²SCAN+rVV10": -2.06, "optB88-vdW": -1.61, "RPBE": 0.67, "range": "2.73 eV, 180% of their mean size (0.45 eV without RPBE)", "signs": "differ, but only by RPBE's"}, "mean_of_all_copies_eV": {"rev-vdW-DF2": -2.17, "r²SCAN+rVV10": -2.55, "optB88-vdW": -2.0, "RPBE": 0.07}, "in_rev-vdW-DF2": {"copies_by_their_bonds": {"C to 1 Ru (×6)": 2}, "bonds_to_the_slab_Å": {"C–Ru": "2.15 to 2.52"}, "to_the_nearest_other_copy_Å": "3.37", "mean_bader_charge_e": -0.5, "work_function_eV": 3.59, "largest_move_of_a_slab_atom_Å": 0.12, "structure_Å": "C 1.40 2.19 4.49; C 1.80 2.09 3.01; C 0.93 1.11 2.23; C -0.53 1.26 2.18; C -1.41 0.13 2.19; C -0.84 -1.22 2.15; C 0.57 -1.40 2.17; C 1.45 -0.23 2.16; C -2.25 4.70 4.48; C -2.41 4.63 2.96; C -1.36 5.43 2.23; C -1.52 6.85 2.13; C -0.39 7.76 2.20; C 0.93 7.22 2.16; C 1.15 5.78 2.15; C -0.01 4.92 2.11"}}, {"copies": 3, "per_nm²": 2.9, "each_further_copy_eV": {"rev-vdW-DF2": -0.19, "r²SCAN+rVV10": -0.44, "optB88-vdW": -0.11, "RPBE": 2.35, "range": "2.79 eV, 361% of their mean size (0.33 eV without RPBE)", "signs": "differ, but only by RPBE's"}, "mean_of_all_copies_eV": {"rev-vdW-DF2": -1.51, "r²SCAN+rVV10": -1.84, "optB88-vdW": -1.37, "RPBE": 0.83}, "in_rev-vdW-DF2": {"copies_by_their_bonds": {"C to 1 Ru (×5); C to 2 Ru": 1, "C to 1 Ru (×6)": 1, "C to 1 Ru (×3); C to 2 Ru": 1}, "bonds_to_the_slab_Å": {"C–Ru": "2.15 to 2.52"}, "to_the_nearest_other_copy_Å": "3.28 to 3.35", "mean_bader_charge_e": -0.57, "work_function_eV": 3.42, "largest_move_of_a_slab_atom_Å": 0.19, "structure_Å": "C 2.62 2.80 4.73; C 2.38 2.18 3.35; C 2.59 3.22 2.26; C 1.61 4.29 2.15; C 1.98 5.67 2.15; C 3.40 6.01 2.13; C 4.39 4.98 2.10; C 3.97 3.59 1.99; C 6.74 1.09 4.85; C 5.96 1.04 3.52; C 6.91 1.22 2.35; C 7.48 2.57 2.23; C 8.89 2.78 2.18; C 9.77 1.62 2.10; C 9.25 0.30 2.11; C 7.80 0.10 2.12; C -4.24 8.04 5.13; C -4.55 7.07 3.98; C -3.44 7.03 2.97; C -2.55 6.00 2.90; C -1.28 6.10 2.17; C -0.74 7.49 2.02; C -1.78 8.51 1.85; C -3.16 8.22 2.18"}}, {"copies": 4, "per_nm²": 3.9, "each_further_copy_eV": {"rev-vdW-DF2": 2.09, "r²SCAN+rVV10": 2.11, "optB88-vdW": 1.69, "RPBE": 2.77, "range": "1.08 eV, 50% of their mean size (0.42 eV without RPBE)", "signs": "agree"}, "mean_of_all_copies_eV": {"rev-vdW-DF2": -0.61, "r²SCAN+rVV10": -0.86, "optB88-vdW": -0.6, "RPBE": 1.32}, "in_rev-vdW-DF2": {"copies_by_their_bonds": {"C to 1 Ru; C to 2 Ru; H to 1 Ru": 4}, "bonds_to_the_slab_Å": {"C–Ru": "2.26 to 2.38", "H–Ru": "1.88"}, "to_the_nearest_other_copy_Å": "2.93", "mean_bader_charge_e": -0.29, "work_function_eV": 3.1, "largest_move_of_a_slab_atom_Å": 0.11, "structure_Å": "C 8.11 0.93 6.52; C 8.76 0.47 5.21; C 8.04 0.97 3.99; C 6.81 0.40 3.60; C 6.05 0.93 2.55; C 6.45 2.15 1.90; C 7.76 2.65 2.25; C 8.52 2.06 3.27; C 2.71 5.63 6.51; C 3.36 5.16 5.20; C 2.63 5.66 3.99; C 1.41 5.09 3.59; C 0.64 5.62 2.54; C 1.04 6.85 1.90; C 2.35 7.36 2.25; C 3.11 6.77 3.27; C 2.65 0.90 6.52; C 3.33 0.45 5.21; C 2.61 0.96 3.99; C 1.39 0.39 3.59; C 0.63 0.93 2.54; C 1.03 2.15 1.89; C 2.34 2.65 2.25; C 3.09 2.06 3.27; C -2.72 5.61 6.51; C -2.06 5.15 5.20; C -2.79 5.66 3.99; C -4.01 5.09 3.59; C -4.78 5.62 2.54; C -4.38 6.85 1.90; C -3.07 7.35 2.25; C -2.32 6.76 3.26"}}], "denser_layers": "With 5 copies PET-MAD's relaxations left no such layer: two copies came within bonding distance (64 starts). DFT didn't try that count. Beyond 3 in the cell further copies are unbound against PhEt(g) in every method, so those rows are forced packings. A real layer may saturate well before that.", "whether_the_methods_agree_on_further_copies": {"margin_eV": 0.05, "on_each_member's_sign": {"agree": 2, "disagree": 2}, "on_each_pair's_order": {"agree": 6, "disagree": 0}}, "run_times": ["a search for a fragment's layers with the learned potential PET-MAD (154 atoms): 3,062 s on 16 vCPUs (AMD EPYC).", "anneals by molecular dynamics, and relaxations with a learned potential, and not DFT, 4 runs (82 to 136 atoms): 112 to 140 s each on one shared H100.", "relaxations with a learned potential, and not DFT, 4 runs (82 to 136 atoms): 1 to 3 s each on one shared H100.", "rev-vdW-DF2 relaxation of a slab in our DFT code, 17 runs (64 to 136 atoms): 29 to 678 s each on 16 vCPUs (AMD EPYC).", "rev-vdW-DF2 single point on a slab in our DFT code, with a search for lower electronic states, 6 runs (64 to 136 atoms): 17 to 485 s each on 16 vCPUs (AMD EPYC).", "r²SCAN+rVV10 single point on a slab in our DFT code, with a search for lower electronic states, 5 runs (64 to 136 atoms): 195 to 263 s each on 16 vCPUs (AMD EPYC).", "optB88-vdW single point on a slab in our DFT code, with a search for lower electronic states, 5 runs (64 to 136 atoms): 38 to 87 s each on 16 vCPUs (AMD EPYC).", "RPBE single point on a slab in our DFT code, with a search for lower electronic states, 5 runs (64 to 136 atoms): 31 to 86 s each on 16 vCPUs (AMD EPYC)."]}